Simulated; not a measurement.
{"formula": "Sr3(PO4)2", "space_group": "R-3m", "property": "spin–orbit splittings at the band edges", "method": {"name": "r²SCAN with spin–orbit coupling", "program": "dft", "known_error": "In our tests on 11 semiconductors with no atom heavier than tellurium, r²SCAN's split-off energies were typically 5% under the measured ones (in Carrier and Wei, arXiv:cond-mat/0403409), while its gaps are usually too narrow, and its spin splittings have had only one test against measurement (Sakano et al., arXiv:1205.3005)."}, "notes": ["The bands, and so the gap, were made self-consistent with spin–orbit coupling, with no atom moved.", "The crystal has an inversion, which with time reversal keeps every level twofold, so no band's spins are split.", "Coordinates of k are in the reciprocal axes of the conventional cell.", "The remaining notes are on the crystal's structure and ground state.", "The gap in r²SCAN is typically 20 to 30% too narrow, by our tests."], "structure": {"cell": {"a": 5.391, "c": 19.822}, "sites": [["Sr", "3a", 0, 0, 0], ["Sr", "6c", 0, 0, 0.2066], ["P", "6c", 0, 0, 0.4067], ["O", "6c", 0, 0, 0.3294], ["O", "18h", 0.156, 0.844, 0.5668]], "relaxed_in": "r²SCAN", "starting_structure": "a measured one from the Crystallography Open Database"}, "values": {"r²SCAN_gap_without_the_coupling_eV": 6.45, "r²SCAN_gap_with_the_coupling_eV": 6.44, "valence_top_at": "zone-boundary point k = (0, 0, 1.5)", "conduction_bottom_at": "Γ", "valence_spin_splitting_meV": 0, "valence_spin_splitting_coefficient_α_eV_Å": 0, "conduction_spin_splitting_meV": 0, "conduction_spin_splitting_coefficient_α_eV_Å": 0}, "ground_state": {"method": "r²SCAN", "program": "dft", "energy_above_hull_meV_per_atom": 0, "magnetic_order": "none"}, "notes_on_the_results": {"notes": ["Without the coupling, neither edge is a threefold level that lies clear of the other bands, so no split-off energy is given."]}, "run_times": {"this_property": ["r²SCAN+SOC single point with band energies (13 atoms, 108 k-points, with a search for the band edges): 28 s on 16 vCPUs (AMD EPYC)."]}}